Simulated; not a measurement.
{"material": "Sn(100) on TaB(111) (CrB structure)", "family": "metal films on borides", "design": {"metal": "Sn(100)", "substrate": "TaB(111)"}, "interface": "Sn(100) on TaB(111) (CrB structure)", "metal_structure": "β-tin", "model": "A clean film on a clean face, at 0 K. It is strained to a common cell with at least six of its atoms to a layer, and never to a smaller one or a multiple of that, even where the two lattices match, so it usually meets the face at many different sites. The work of adhesion is the work to part them, or twice the metal's surface energy if that is less. The contact angle follows from it by the Young–Dupré equation.", "method": "r²SCAN+rVV10 with PAW at 450 eV, in the DFT code. The learned potential PET-MAD searched for the face's reconstruction and the film's placing, and DFT relaxed the lowest that it found, with the ceramic's lower half held and the film's outer layers rigid. There is no dipole correction. Each material's crystal and surface energy, and an insulator's band edges, were calculated once beforehand, and aren't among this design's timed runs.", "check_against_measurements": {"summary": "The work of adhesion was compared with published wetting, mostly read at second hand (Samsonov 1973, Passerone 2006 and 2007, and others). Nearly all is of liquid drops, whose works were divided by 0.78, the median ratio of the liquids' measured tensions to the calculated surface energies. On 18 pairs, changes were 1.21 J/m² off, against 1.36 for predicting none. All 18 were calculated to wet fully, though 13 were measured at over 90°, perhaps on oxidised faces. Each value is then twice the metal's surface energy, whatever the substrate. With one disputed pair, Cu on TiB₂, the method is no better than predicting no change. The height is unchecked. Those pairs are all on TiB₂, ZrB₂ and HfB₂, so the other borides are unchecked, as are films of Sb, Bi and compounds.", "properties": {"work of adhesion": {"bar": "missed, with an error in a change of 1.21 J/m² where at most 0.45 was allowed, and 55% of signs right where 80% were needed", "least_change_taken_as_resolved": "1.3 J/m²"}}}, "known_limit": "The work to part is the strained film's, while the metal's surface energy is the unstrained one. The contact angle, the cap on the work of adhesion and any interface energy therefore mix the two, and may be biased where the strain changes the film's area by over 5%, as it does in this cell. The size of that bias wasn't calculated.", "caution": "Some of these results are doubtful; see the notes after them.", "work_of_adhesion_J_per_m2": 1.19, "work_to_part_J_per_m2": 2.23, "work_to_part_before_sides_relax_J_per_m2": 2.73, "work_to_part_by_PET_MAD_J_per_m2": 2.06, "given_back_as_sides_relax_J_per_m2": {"film": 0.34, "ceramic": 0.17}, "contact_angle_degrees": 0, "metal_surface_energy_J_per_m2": 0.59, "ceramic_surface_energy_mean_of_both_faces_J_per_m2": 3.65, "first_layer_above_highest_ceramic_atom_angstrom": 2.07, "first_layer_to_nearest_ceramic_atom": {"Sn–B": {"least_angstrom": 2.3, "mean_angstrom": 2.64, "film_atoms": 12, "film_atoms_near_the_least": 7, "near_means_within_angstrom": 0.35}, "Sn–Ta": {"least_angstrom": 2.81, "mean_angstrom": 2.96, "film_atoms": 12, "film_atoms_near_the_least": 12, "near_means_within_angstrom": 0.35}}, "in_the_top_angstrom_of_a_cell_of_the_bare_face": "2 B and 2 Ta", "area_angstrom2": 122.1, "film_principal_strains": [0.0543, 0.0424], "angle_as_laid_between_film_shortest_in_plane_bond_and_face_shortest_repeat_degrees": 31.8, "k_mesh": [3, 2, 1], "crystals": ["TaB is indexed in Cmcm, with a = 3.272 Å, b = 8.666 Å, c = 3.150 Å, as DFT relaxed it. It started from the Crystallography Open Database's entry 2310099, which PET-MAD relaxed first."], "structure_relaxed_by_PET_MAD": {"cell_angstrom": [[2.312, 8.785, 0.0], [-13.895, 0.0, 0.0], [0.0, 0.0, 29.134]], "elements": ["B", "B", "B", "B", "B", "B", "Ta", "Ta", "Ta", "Ta", "Ta", "Ta", "Ta", "Ta", "Ta", "Ta", "Ta", "Ta", "B", "B", "B", "B", "B", "B", "B", "B", "B", "B", "B", "B", "Ta", "Ta", "Ta", "Ta", "Ta", "Ta", "Ta", "Ta", "Ta", "Ta", "Ta", "Ta", "B", "B", "B", "B", "B", "B", "B", "B", "B", "B", "B", "B", "Ta", "Ta", "Ta", "Ta", "Ta", "Ta", "Ta", "Ta", "Ta", "Ta", "Ta", "Ta", "B", "B", "B", "B", "B", "B", "B", "B", "B", "B", "B", "B", "Ta", "Ta", "Ta", "Ta", "Ta", "Ta", "Ta", "Ta", "Ta", "Ta", "Ta", "Ta", "B", "B", "B", "B", "B", "B", "Sn", "Sn", "Sn", "Sn", "Sn", "Sn", "Sn", "Sn", "Sn", "Sn", "Sn", "Sn", "Sn", "Sn", "Sn", "Sn", "Sn", "Sn", "Sn", "Sn", "Sn", "Sn", "Sn", "Sn", "Sn", "Sn", "Sn", "Sn", "Sn", "Sn", "Sn", "Sn", "Sn", "Sn", "Sn", "Sn", "Sn", "Sn", "Sn", "Sn", "Sn", "Sn", "Sn", "Sn", "Sn", "Sn", "Sn", "Sn"], "positions_angstrom": [[-3.413, 3.931, 5.5], [-8.044, 3.931, 5.5], [-12.676, 3.931, 5.5], [-2.257, 8.323, 5.5], [-6.889, 8.323, 5.5], [-11.52, 8.323, 5.5], [0.015, 1.878, 5.654], [-4.616, 1.878, 5.654], [-9.248, 1.878, 5.654], [1.171, 6.27, 5.654], [-3.461, 6.27, 5.654], [-8.092, 6.27, 5.654], [-2.282, 0.153, 6.122], [-6.914, 0.153, 6.122], [-11.545, 0.153, 6.122], [-1.126, 4.546, 6.122], [-5.758, 4.546, 6.122], [-10.39, 4.546, 6.122], [-2.376, 2.531, 6.036], [-7.007, 2.531, 6.036], [-11.639, 2.531, 6.036], [-1.22, 6.923, 6.036], [-5.851, 6.923, 6.036], [-10.483, 6.923, 6.036], [-3.39, 1.636, 7.627], [-8.022, 1.636, 7.627], [-12.654, 1.636, 7.627], [-2.234, 6.029, 7.627], [-6.866, 6.029, 7.627], [-11.498, 6.029, 7.627], [-3.495, 4.016, 7.821], [-8.126, 4.016, 7.821], [-12.758, 4.016, 7.821], [-2.339, 8.408, 7.821], [-6.97, 8.408, 7.821], [-11.602, 8.408, 7.821], [-1.14, 2.262, 8.265], [-5.771, 2.262, 8.265], [-10.403, 2.262, 8.265], [0.016, 6.654, 8.265], [-4.616, 6.654, 8.265], [-9.247, 6.654, 8.265], [-2.41, 0.248, 8.452], [-7.042, 0.248, 8.452], [-11.674, 0.248, 8.452], [-1.254, 4.64, 8.452], [-5.886, 4.64, 8.452], [-10.518, 4.64, 8.452], [-2.23, 3.752, 9.858], [-6.856, 3.754, 9.85], [-11.494, 3.753, 9.861], [-1.073, 8.144, 9.848], [-5.7, 8.145, 9.844], [-10.336, 8.144, 9.852], [-3.492, 1.734, 10.028], [-8.119, 1.738, 10.028], [-12.758, 1.733, 10.025], [-2.336, 6.124, 10.033], [-6.962, 6.126, 10.03], [-11.597, 6.124, 10.036], [1.18, 8.763, 10.446], [-3.444, 8.768, 10.442], [-8.085, 8.765, 10.432], [0.023, 4.369, 10.457], [-4.601, 4.373, 10.432], [-9.235, 4.376, 10.452], [-1.251, 2.36, 10.653], [-5.865, 2.363, 10.652], [-10.515, 2.368, 10.649], [-0.079, 6.746, 10.655], [-4.714, 6.758, 10.659], [-9.337, 6.75, 10.653], [-2.229, 1.462, 12.048], [-6.839, 1.474, 12.039], [-11.478, 1.487, 12.058], [-1.056, 5.865, 12.036], [-5.683, 5.875, 12.05], [-10.293, 5.86, 12.034], [-2.327, 3.845, 12.268], [-6.97, 3.833, 12.233], [-11.589, 3.842, 12.274], [-1.186, 8.219, 12.225], [-5.813, 8.254, 12.211], [-10.425, 8.226, 12.238], [-0.008, 2.071, 12.651], [-4.623, 2.11, 12.675], [-9.267, 2.087, 12.653], [1.164, 6.489, 12.666], [-3.476, 6.504, 12.704], [-8.071, 6.489, 12.689], [-1.244, 0.069, 12.73], [-5.836, 0.101, 12.709], [-10.464, 0.111, 12.671], [-0.03, 4.473, 12.756], [-4.708, 4.502, 12.668], [-9.292, 4.468, 12.737], [-10.532, 5.946, 14.532], [-11.72, 8.749, 14.882], [-18.048, 4.4, 14.894], [-13.924, 10.744, 14.646], [-19.517, 7.061, 14.858], [-7.823, 11.699, 15.357], [-8.443, 8.66, 14.936], [-10.712, 12.17, 14.965], [-16.32, 8.703, 14.917], [-12.672, 14.721, 14.578], [-18.63, 10.553, 14.557], [-19.235, 13.582, 15.146], [-8.067, 6.179, 18.008], [-9.661, 9.361, 18.089], [-15.039, 6.272, 17.895], [-11.209, 12.292, 17.866], [-16.567, 9.173, 17.932], [-18.094, 12.007, 17.919], [-8.647, 14.084, 17.785], [-12.432, 7.989, 17.745], [-15.414, 13.558, 17.917], [-13.911, 10.767, 17.802], [-19.301, 7.688, 17.756], [-6.809, 10.463, 18.004], [-11.282, 5.777, 20.701], [-12.828, 8.706, 20.701], [-18.23, 5.777, 20.701], [-14.373, 11.634, 20.701], [-19.775, 8.706, 20.701], [-7.426, 11.634, 20.701], [-8.968, 7.974, 20.701], [-10.513, 10.902, 20.701], [-15.915, 7.974, 20.701], [-12.058, 13.83, 20.701], [-17.46, 10.902, 20.701], [-19.006, 13.83, 20.701], [-7.809, 5.777, 23.634], [-9.354, 8.706, 23.634], [-14.756, 5.777, 23.634], [-10.899, 11.634, 23.634], [-16.302, 8.706, 23.634], [-17.847, 11.634, 23.634], [-8.584, 13.83, 23.634], [-12.441, 7.974, 23.634], [-15.532, 13.83, 23.634], [-13.987, 10.902, 23.634], [-19.389, 7.974, 23.634], [-7.039, 10.902, 23.634]]}, "structure_relaxed_by_DFT": {"cell_angstrom": [[2.312, 8.785, 0.0], [-13.895, 0.0, 0.0], [0.0, 0.0, 29.134]], "elements": ["B", "B", "B", "B", "B", "B", "Ta", "Ta", "Ta", "Ta", "Ta", "Ta", "Ta", "Ta", "Ta", "Ta", "Ta", "Ta", "B", "B", "B", "B", "B", "B", "B", "B", "B", "B", "B", "B", "Ta", "Ta", "Ta", "Ta", "Ta", "Ta", "Ta", "Ta", "Ta", "Ta", "Ta", "Ta", "B", "B", "B", "B", "B", "B", "B", "B", "B", "B", "B", "B", "Ta", "Ta", "Ta", "Ta", "Ta", "Ta", "Ta", "Ta", "Ta", "Ta", "Ta", "Ta", "B", "B", "B", "B", "B", "B", "B", "B", "B", "B", "B", "B", "Ta", "Ta", "Ta", "Ta", "Ta", "Ta", "Ta", "Ta", "Ta", "Ta", "Ta", "Ta", "B", "B", "B", "B", "B", "B", "Sn", "Sn", "Sn", "Sn", "Sn", "Sn", "Sn", "Sn", "Sn", "Sn", "Sn", "Sn", "Sn", "Sn", "Sn", "Sn", "Sn", "Sn", "Sn", "Sn", "Sn", "Sn", "Sn", "Sn", "Sn", "Sn", "Sn", "Sn", "Sn", "Sn", "Sn", "Sn", "Sn", "Sn", "Sn", "Sn", "Sn", "Sn", "Sn", "Sn", "Sn", "Sn", "Sn", "Sn", "Sn", "Sn", "Sn", "Sn"], "positions_angstrom": [[-3.413, 3.931, 5.5], [-8.044, 3.931, 5.5], [-12.676, 3.931, 5.5], [-2.257, 8.323, 5.5], [-6.889, 8.323, 5.5], [-11.52, 8.323, 5.5], [0.015, 1.878, 5.654], [-4.616, 1.878, 5.654], [-9.248, 1.878, 5.654], [1.171, 6.27, 5.654], [-3.461, 6.27, 5.654], [-8.092, 6.27, 5.654], [-2.282, 0.153, 6.122], [-6.914, 0.153, 6.122], [-11.545, 0.153, 6.122], [-1.126, 4.546, 6.122], [-5.758, 4.546, 6.122], [-10.39, 4.546, 6.122], [-2.376, 2.531, 6.036], [-7.007, 2.531, 6.036], [-11.639, 2.531, 6.036], [-1.22, 6.923, 6.036], [-5.851, 6.923, 6.036], [-10.483, 6.923, 6.036], [-3.39, 1.636, 7.627], [-8.022, 1.636, 7.627], [-12.654, 1.636, 7.627], [-2.234, 6.029, 7.627], [-6.866, 6.029, 7.627], [-11.498, 6.029, 7.627], [-3.495, 4.016, 7.821], [-8.126, 4.016, 7.821], [-12.758, 4.016, 7.821], [-2.339, 8.408, 7.821], [-6.97, 8.408, 7.821], [-11.602, 8.408, 7.821], [-1.14, 2.262, 8.265], [-5.771, 2.262, 8.265], [-10.403, 2.262, 8.265], [0.016, 6.654, 8.265], [-4.616, 6.654, 8.265], [-9.247, 6.654, 8.265], [-2.41, 0.248, 8.452], [-7.042, 0.248, 8.452], [-11.674, 0.248, 8.452], [-1.254, 4.64, 8.452], [-5.886, 4.64, 8.452], [-10.518, 4.64, 8.452], [-2.235, 3.753, 9.858], [-6.861, 3.757, 9.849], [-11.497, 3.753, 9.857], [-1.077, 8.146, 9.84], [-5.703, 8.149, 9.837], [-10.336, 8.148, 9.844], [-3.51, 1.742, 10.032], [-8.134, 1.748, 10.03], [-12.773, 1.744, 10.025], [-2.353, 6.132, 10.031], [-6.982, 6.135, 10.033], [-11.612, 6.129, 10.04], [1.176, 8.773, 10.431], [-3.45, 8.781, 10.431], [-8.096, 8.779, 10.438], [0.014, 4.382, 10.464], [-4.611, 4.39, 10.439], [-9.244, 4.39, 10.447], [-1.259, 2.377, 10.651], [-5.875, 2.382, 10.647], [-10.53, 2.386, 10.646], [-0.09, 6.766, 10.64], [-4.728, 6.776, 10.645], [-9.348, 6.771, 10.648], [-2.242, 1.463, 12.043], [-6.848, 1.482, 12.049], [-11.498, 1.504, 12.066], [-1.071, 5.88, 12.028], [-5.704, 5.887, 12.054], [-10.297, 5.886, 12.015], [-2.331, 3.857, 12.252], [-6.979, 3.854, 12.234], [-11.594, 3.853, 12.261], [-1.188, 8.229, 12.196], [-5.825, 8.26, 12.192], [-10.435, 8.244, 12.21], [-0.021, 2.088, 12.645], [-4.632, 2.138, 12.668], [-9.271, 2.103, 12.635], [1.146, 6.517, 12.662], [-3.498, 6.542, 12.674], [-8.084, 6.516, 12.688], [-1.26, 0.082, 12.698], [-5.854, 0.119, 12.692], [-10.477, 0.148, 12.709], [-0.055, 4.497, 12.775], [-4.733, 4.524, 12.687], [-9.317, 4.491, 12.739], [-10.582, 5.863, 14.532], [-11.834, 8.707, 14.808], [-17.927, 4.605, 14.876], [-13.945, 10.88, 14.686], [-19.574, 7.219, 14.835], [-7.769, 11.55, 15.363], [-8.685, 8.56, 14.954], [-10.63, 12.144, 14.953], [-16.308, 8.808, 14.84], [-12.673, 14.779, 14.57], [-18.671, 10.635, 14.584], [-19.203, 13.644, 15.131], [-8.008, 6.112, 17.903], [-9.658, 9.324, 17.998], [-15.036, 6.274, 17.739], [-11.199, 12.303, 17.836], [-16.56, 9.13, 17.817], [-18.058, 11.895, 17.698], [-8.606, 14.049, 17.653], [-12.417, 7.934, 17.661], [-15.371, 13.432, 17.868], [-13.866, 10.756, 17.694], [-19.299, 7.679, 17.735], [-6.804, 10.432, 17.946], [-11.28, 5.784, 20.609], [-12.825, 8.712, 20.609], [-18.227, 5.784, 20.609], [-14.37, 11.64, 20.609], [-19.772, 8.712, 20.609], [-7.422, 11.64, 20.609], [-8.965, 7.98, 20.609], [-10.51, 10.908, 20.609], [-15.912, 7.98, 20.609], [-12.055, 13.837, 20.609], [-17.458, 10.908, 20.609], [-19.003, 13.837, 20.609], [-7.806, 5.784, 23.543], [-9.351, 8.712, 23.543], [-14.753, 5.784, 23.543], [-10.896, 11.64, 23.543], [-16.298, 8.712, 23.543], [-17.844, 11.64, 23.543], [-8.581, 13.837, 23.543], [-12.438, 7.98, 23.543], [-15.529, 13.837, 23.543], [-13.984, 10.908, 23.543], [-19.386, 7.98, 23.543], [-7.036, 10.908, 23.543]]}, "work_of_adhesion_is_capped": "The calculated work to part is larger than the metal's own work of cohesion, so the work of adhesion is the latter. The work to part is the interface's, and a margin of under about 0.1 J/m² doesn't settle which would break first.", "notes_on_the_results": {"warnings": ["The first layer's atoms have moved sideways against one another by 1.0 Å in rms, so that layer has turned or rearranged under the rest of the film, and the results are for that structure. In PET-MAD this placing takes 2.06 J/m² to part, against a median of 2.02 for all 16.", "Relaxed from where they part, the two sides would give 2.37 J/m². The work to part is less, since a side lies lower when it's relaxed as it was first made."]}, "run_times": ["search of a film's placings with PET-MAD (144 atoms): 160 s on 16 vCPUs (AMD EPYC).", "r²SCAN+rVV10 relaxation of a slab, 6 runs (48 to 144 atoms): 44 to 647 s each on 16 vCPUs (AMD EPYC, Intel Xeon)."]}